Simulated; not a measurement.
{"formula": "La(CN2)Cl", "space_group": "P2_1/m", "property": "point defect", "of": {"defect": "interstitial N"}, "method": {"name": "r²SCAN supercell at one k-point, searched from several starting structures in PBEsol, relaxed in VASP, given its energies by single points in our DFT code, corrected for its size, and set against HSE06's band edges", "program": "VASP 6.6.1 for the supercells' structures, with our DFT code for their energies, our DFT code for the band edges and the permittivity, and pydefect 0.10.1 for the correction", "known_error": "This sort of defect wasn't checked systematically, but donors' levels deeper than 0.1 eV were 0.4 eV from measured ones on average, and anion vacancies' 0.6 eV; formation energies were 0.5 eV off for Schottky and Frenkel pairs, nearly all in halides, and a like calculation of neutral oxygen vacancies was 0.8 eV off. All those tests but the oxygen vacancies' had VASP's energies for the supercells, and not our DFT code's. The cells weren't relaxed again in our DFT code, which would usually change the energies only slightly. A capture's relaxation and emission peak are more sensitive to that."}, "notes": ["Charges from +3 to −3 were calculated, in a supercell of 60 atoms whose images lie 9.7 Å apart. There, at one mean-value k-point, away from Γ, VASP relaxed 32 defect structures with PBEsol, and then, with r²SCAN, the best at each charge that the defect held. A relaxation stops, often at its first step in the second functional, once it is predicted to gain under 4 meV more in the first or 8 meV in the second, and that gain is counted. One that runs out of steps may have up to 50 meV left. The size correction (after Kumagai and Oba) uses a static permittivity of 11.7 to 17.7 by axis.", "The remaining notes are on the crystal's structure and ground state.", "The gap in r²SCAN is typically 20 to 30% too narrow, by our tests."], "values": {"host_band_gap_eV": 4.66, "stable_charges": [3, 2, 0, -1, -3], "further_charges_may_be_stable": true, "transition_levels": [{"charges": "+3/+2", "above_valence_band_eV": 0.51, "below_conduction_band_eV": 4.15}, {"charges": "+2/0", "above_valence_band_eV": 1.22, "below_conduction_band_eV": 3.45}, {"charges": "0/-1", "above_valence_band_eV": 1.95, "below_conduction_band_eV": 2.71}, {"charges": "-1/-3", "above_valence_band_eV": 2.99, "below_conduction_band_eV": 1.67}], "formation_energy_with_fermi_level_at_valence_band_top_eV": {"+3": 2.01, "+2": 2.52, "+1": 3.83, "0": 4.95, "-1": 6.9, "-2": 10.05, "-3": 12.88}, "formation_energy_with_fermi_level_in_mid_gap_eV": 4.57, "growth_for_these_energies": {"chemical_potentials_from_elements_at_0_K_eV": {"N": -0.72}, "in_equilibrium_with": ["elemental C", "solid La₂NCl₃ from the Materials Project", "solid La₂(CN₂)NCl from the Materials Project"]}, "unpaired_electrons": {"+3": 0, "+2": 1, "0": 1, "-1": 0, "-3": 0}}, "structure": {"cell": {"a": 5.338, "b": 4.035, "c": 7.589, "beta": 100.43}, "sites": [["La", "2e", 0.1781, 0.25, 0.236], ["C", "2e", 0.3466, 0.25, 0.8588], ["N", "2e", 0.1225, 0.25, 0.881], ["N", "2e", 0.5676, 0.25, 0.841], ["Cl", "2e", 0.7445, 0.25, 0.4567]], "relaxed_in": "r²SCAN", "starting_structure": "a measured one from the Crystallography Open Database"}, "ground_state": {"method": "r²SCAN", "program": "our DFT code", "energy_above_hull_meV_per_atom": 0, "magnetic_order": "none"}, "notes_on_the_results": {"notes": ["Aligned by the mean electrostatic potential, HSE06's valence-band top lies 0.47 eV below r²SCAN's, and its conduction-band bottom 0.47 eV above r²SCAN's, whose gap is 3.72 eV with the supercell's settings. Unless it is said below, a deep level stays put while those edges move, so its depth changes by that edge's shift.", "The formation energies and levels are from single points in our DFT code with r²SCAN, at the same k-point, on the structures that VASP relaxed: the perfect cell's and the defect's at charges of +3, +2, +1, 0, −1, −2 and −3. The elements' energies are our DFT code's too, as the chemical potentials are. The structures, the spins, the orbitals that decide which states count and the relaxation that follows a capture are VASP's. So are r²SCAN's own gap and band edges above, and the energy by which the perfect crystal traps a carrier, which therefore compares only roughly with the energies here.", "The level (+2/0) takes more than one electron at once, but there the charge +1 lies 0.10 eV higher, so near that a negative U isn't shown. The level (−1/−3) takes more than one electron at once (negative U), and there the charge −2 lies 0.16 eV higher.", "At a charge of −3, it has 1 C at 1.33 Å. At a charge of −1, it has 1 C at 1.25 Å and 1 N at 1.43 Å. At a charge of 0, with one unpaired electron and 64% of the atoms' spin on two N, it has 1 C at 1.26 Å and 1 N at 1.33 Å. At a charge of +2, with one unpaired electron and 63% of the atoms' spin on one N, it has 2 N at 1.38 Å, and one La atom has moved 0.7 Å away from it. At a charge of +3, it has 2 N at 1.29 to 1.33 Å, and one N atom has moved 0.9 Å off its site.", "At a charge of +1 it or the atoms near it can rearrange, but the best such structure that was found misses being stable by 0.10 eV where it comes nearest: it has 2 N at 1.42 to 1.50 Å.", "By these energies the crystal can't form from Cl₂ and N₂ at 1000 K and 1 bar (−1.20 eV for Cl and −1.03 eV for N), so the growth that needs the least of those gases is taken, whether or not it is the best. From its element at 0 K, whatever else that would form, it costs 0.72 eV less.", "Much of the conduction-band bottom lies on La, whose 4f levels r²SCAN misplaces, so the defect's levels are less sure than usual. The search stops at a charge of +3, though the defect has more electrons to lose. So a level may be missing, and the formation energy too high where the Fermi level is low.", "With the Fermi level less than 0.37 eV below the conduction-band bottom its energy is below zero, so it would form until it had pushed the Fermi level back.", "The size correction reaches 1.5 eV, so the energy at a charge of +3 is less sure. By this method, the last hole at a charge of +3 is bound hardly more deeply, if at all, than one that traps itself in the perfect crystal, which gains 0.41 eV with its self-interaction avoided. So it may belong or pass to the host, and that charge may not be stable. Each charge's spin was chosen at a k-point that splits degenerate levels, and in PBEsol unless another came close there, so a higher one may be the true one. Only its likeliest places were calculated, so a lower one may have been missed. Only the nearest neighbours are listed, so longer bonds may be left out. HSE06 often makes so wide a gap too narrow, by a few tenths of an eV or, in the widest, by over 2 eV, so levels may lie further from one edge or both than is given, and one just inside the true gap may be missed. The edges' error also passes into the formation energies of charged states, and of those with a shallow or localised carrier.", "At some charges this defect may be lower with a carrier that traps itself beside it, since such a trap wasn't sought at every charge. So the values that this is likeliest to change aren't given, and the others are for the structures that were found."]}, "run_times": {"this_property": ["Our DFT code, r²SCAN single point (10 atoms, 60 k-points): 7 s on 4 vCPUs (Intel Xeon 6975P-C).", "Our DFT code, HSE06 single point with band energies (10 atoms, 36 k-points, bands at 3 k-points): 48 s on 16 vCPUs (Intel Xeon).", "Our DFT code, r²SCAN single point with band energies (10 atoms, 120 k-points, bands at 4 k-points): 4 s on 4 vCPUs (AMD EPYC).", "Our DFT code, r²SCAN DFPT Γ-point phonons, permittivity and Born charges with their ground state (10 atoms, 60 k-points, further k-points of its own for the field's response): 21 s on 16 vCPUs (AMD EPYC).", "pydefect, finite-size charge corrections, 40 runs: 2 to 4 s each on 4 vCPUs, summing to 93 s.", "Our DFT code, r²SCAN single point, 8 runs (1 k-point): from 19 s (60 atoms) to 45 s (61 atoms, spin-polarised, charged cell) on 4 vCPUs (Intel Xeon), summing to 3.8 min.", "Its runs, timed or not, include those on the perfect crystal, and any on an element, but not those behind its hull of competing phases."]}}